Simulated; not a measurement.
{"formula": "Sr4Pd3Ag", "space_group": "Pmm2", "property": "plasma frequency and Fermi velocity", "method": {"name": "r²SCAN", "program": "The DFT code and BoltzTraP2 26.3.1", "known_error": "In our tests on 28 metals, its plasma frequencies missed the measured ones by 13% in the median and were mostly too high, most of all in the magnets Fe and FeSn, at 1.7 and 2.6 times the measured."}, "notes": ["BoltzTraP2 interpolated the bands from 420 irreducible k-points. The sums over the Fermi surface are at 300 K, without spin–orbit coupling. The plasma frequency is Drude's, unscreened. All electrons are taken to have one mean free path λ, which isn't calculated. Correlations that make electrons heavier are left out."], "values": {"plasma_frequency_eV": 3.56, "rms_fermi_velocity_1e5_m_per_s": 6.33, "resistivity_times_mean_free_path_1e-16_ohm_m2": 25.7, "lowest_plasma_frequency_eV": 3.18, "highest_plasma_frequency_eV": 4.11, "resistivity_times_mean_free_path_along_best_axis_1e-16_ohm_m2": 21.4, "resistivity_times_mean_free_path_along_worst_axis_1e-16_ohm_m2": 31.7}, "structure": {"cell": {"a": 4.272, "b": 4.585, "c": 11.514}, "sites": [["Sr", "1a", 0, 0, 0], ["Sr", "1b", 0, 0.5, 0.2912], ["Sr", "1c", 0.5, 0, 0.5072], ["Sr", "1d", 0.5, 0.5, 0.772], ["Pd", "1a", 0, 0, 0.7148], ["Pd", "1b", 0, 0.5, 0.5699], ["Pd", "1c", 0.5, 0, 0.2142], ["Ag", "1d", 0.5, 0.5, 0.0758]], "relaxed_in": "r²SCAN", "starting_structure": "a calculated one from the Alexandria database"}, "ground_state": {"method": "r²SCAN", "program": "dft", "energy_above_hull_meV_per_atom": 0, "magnetic_order": "none"}, "notes_on_the_results": {"notes": ["The plasma frequency is 4.11 eV along b, 3.32 along c and 3.18 along a, with a root mean square of 3.56. On their own k-mesh, these sums have 0.34 states per eV and atom at the Fermi level.", "The resistivity times λ is 21.4 × 10⁻¹⁶ Ω m² along b, 25.9 along c and 31.7 along a, with a harmonic mean of 25.7."]}, "run_times": {"this_property": ["r²SCAN single point with band energies (8 atoms, 210 k-points, bands at 72 k-points): 41 s on 4 vCPUs (AMD EPYC).", "r²SCAN single point with band energies, 4 runs (8 atoms, 210 k-points): from 17 s (bands at 168 k-points) to 25 s (bands at 420 k-points) on 16 vCPUs (AMD EPYC), summing to 86 s.", "BoltzTraP2, band interpolation and Boltzmann transport, 3 runs (8 atoms): from 3 s (2 bands, 72 irreducible k-points) to 5 s (4 bands, 420 irreducible k-points) on 4 vCPUs (Intel Xeon), summing to 12 s.", "Together these used 26 vCPU-minutes."]}}